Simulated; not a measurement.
{"formula": "Sn6As2Se3S", "space_group": "C2/m", "property": "plasma frequency and Fermi velocity", "method": {"name": "r²SCAN+rVV10", "program": "The DFT code and BoltzTraP2 26.3.1", "known_error": "In our tests on 28 metals, its plasma frequencies missed the measured ones by 13% in the median and were mostly too high, most of all in the magnets Fe and FeSn, at 1.7 and 2.6 times the measured."}, "notes": ["BoltzTraP2 interpolated the bands from 1453 irreducible k-points. The sums over the Fermi surface are at 300 K, without spin–orbit coupling. The plasma frequency is Drude's, unscreened. All electrons are taken to have one mean free path λ, which isn't calculated. Correlations that make electrons heavier are left out."], "structure": {"cell": {"a": 18.163, "b": 4.114, "c": 8.286, "beta": 103.9}, "sites": [["Sn", "4i", 0.1662, 0, 0.5911], ["Sn", "4i", 0.1708, 0, 0.0744], ["Sn", "4i", 0.4969, 0, 0.2549], ["As", "4i", 0.3347, 0, 0.167], ["Se", "2a", 0, 0, 0], ["Se", "4i", 0.3309, 0, 0.665], ["S", "2c", 0, 0, 0.5]], "relaxed_in": "r²SCAN+rVV10", "starting_structure": "a calculated one from the Alexandria database"}, "values": {"plasma_frequency_eV": 3.99, "rms_fermi_velocity_1e5_m_per_s": 6.23, "resistivity_times_mean_free_path_1e-16_ohm_m2": 21.1, "lowest_plasma_frequency_eV": 3.41, "highest_plasma_frequency_eV": 4.27, "resistivity_times_mean_free_path_along_best_axis_1e-16_ohm_m2": 19.0, "resistivity_times_mean_free_path_along_worst_axis_1e-16_ohm_m2": 26.9}, "ground_state": {"method": "r²SCAN+rVV10", "program": "dft", "energy_above_hull_meV_per_atom": 66, "magnetic_order": "none"}, "notes_on_the_results": {"notes": ["The plasma frequency is 4.27 eV along b, 4.23 at 4° from c and 3.41 at 4° from the normal to the bc plane, with a root mean square of 3.99. On their own k-mesh, these sums have 0.39 states per eV and atom at the Fermi level.", "The resistivity times λ is 19.0 × 10⁻¹⁶ Ω m² at 2° from c, 19.1 along b and 26.9 at 2° from the normal to the bc plane, with a harmonic mean of 21.1."]}, "run_times": {"this_property": ["r²SCAN+rVV10 single point with band energies, 7 runs (12 atoms, 160 k-points): from 16 s (bands at 85 k-points) to 56 s (bands at 1,453 k-points) on 16 vCPUs (AMD EPYC), summing to 3.2 min.", "BoltzTraP2, band interpolation and Boltzmann transport, 4 runs (12 atoms): from 4 s (4 bands, 85 irreducible k-points) to 14 s (5 bands, 1,453 irreducible k-points) on 4 vCPUs (AMD EPYC), summing to 30 s.", "Together these used 54 vCPU-minutes."]}}